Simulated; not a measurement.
{"formula": "Ca0.6Sr0.4Ni4O8", "space_group": "R-3m", "property": "random alloy", "of": {"alloy": "Ca1-xSrxNi4O8", "x": 0.4}, "method": {"name": "r²SCAN+U (U = 2.4 eV on Ni) on a special quasirandom cell of 130 atoms, at 0 K and without the entropy of mixing; the gap is HSE06's without spin–orbit coupling, from that cell's highest filled level to its lowest empty one", "program": "The DFT code, and icet 4.0 for the arrangement", "known_error": "We have no test on such alloys, and in our tests on seven alloys with a gap and no moments, whose interaction parameters were between 0 and 0.25 eV, those lay 0.03 eV from measured or fitted values on average, usually above."}, "notes": ["In our tests two codes' mixing energies differed by up to 1.3 meV per atom, which here would be 0.07 eV in the interaction parameter.", "r²SCAN+U can choose the wrong magnetic order for an end member, or give one to a crystal that really has none.", "The cell holds only 4 Sr atoms, so it is a rough stand-in for a random alloy.", "The distances are means over each shared site's 6 nearest atoms.", "Our list of phases has no other structure of this formula, so none was compared."], "values": {"band_gap_eV": null, "mixing_energy_meV_per_atom": 3.2, "interaction_parameter_eV_per_shared_site": 0.173, "formation_energy_eV_per_atom": -1.26, "net_spin_moment_μB_per_atom": 0.0, "mean_sizes_of_spin_moments_in_atomic_spheres_μB": {"Ni": 0.43}, "density_g_per_cm3": 4.39, "volume_Å3_per_atom": 12.27, "volume_above_vegards_law_percent": 0.1, "mean_nearest_neighbour_distances_Å": {"Ca–O": 2.39, "Sr–O": 2.48}}, "structure": {"cell": {"a": 5.663, "c": 17.232}, "sites": [[{"Ca": 0.6, "Sr": 0.4}, "3a", 0, 0, 0], ["Ni", "3b", 0, 0, 0.5], ["Ni", "9d", 0.5, 0, 0.5], ["O", "6c", 0, 0, 0.2218], ["O", "18h", 0.1559, 0.8441, 0.1091]], "relaxed_in": "r²SCAN+U", "starting_structure": "one between the relaxed CaNi4O8 and SrNi4O8, both begun in the structure of CaNi4O8, which is a calculated one from the Materials Project"}, "ground_state": {"method": "r²SCAN+U", "program": "dft", "energy_above_hull_meV_per_atom": 24}, "notes_on_the_results": {"notes": ["Its gap in HSE06 has no value. For this cell, the quick way to the hybrid's levels needs more memory than its run had here, and the other way might outlast the hours that it's given.", "Among measured and predicted phases the hull is of NiO (Fm-3m), SrNiO3 (Pnma), O and CaO2 (C2/c), and lies 21 meV per atom below the end members in this structure, from which the mixing energy is taken.", "The cell's spins were started in the antiferromagnetic order that was found for CaNi4O8. No other start was tried, so a lower state may exist, and a real alloy's spins may be disordered. The mixing energy is taken from each end member's own lowest state, which for SrNi4O8 is antiferromagnetic.", "The structure is the supercell's average, in CaNi4O8's symmetry, and the atoms lie up to 0.12 Å from its sites. A learned potential took the relaxation's first steps, and DFT finished it.", "The formation energy is relative to fcc Ca, fcc Sr (ferromagnetic in r²SCAN+U, unlike the real metal; the moments lower it by about 8 meV per atom), Ni's fitted energy and O₂'s fitted energy."]}, "run_times": {"this_property": ["r²SCAN+U single point, 26 runs: from 6 s (13 atoms, 5×5×5 k-mesh, light settings) to 2.2 min (13 atoms, 4×4×4 k-mesh, spin-polarised) on 4 vCPUs (Intel Xeon), summing to 18 min.", "r²SCAN+U single point, 8 runs (spin-polarised): from 17 s (13 atoms, 400 k-points) to 3.9 min (26 atoms, 200 k-points) on 16 vCPUs (Intel Xeon), summing to 8.5 min.", "r²SCAN+U single point (130 atoms, 36 k-points, spin-polarised): 34 min on 32 vCPUs (Intel Xeon).", "r²SCAN+U search for the lowest filling of the orbitals, 4 runs (13 atoms, 16 k-points, spin-polarised, light settings): 15 to 21 s each on 4 vCPUs (Intel Xeon), summing to 71 s.", "r²SCAN+U relaxation, 2 runs (13 atoms, spin-polarised, 5 steps): 30 s (100 k-points) and 37 s (5×5×5 k-mesh) on 16 vCPUs (Intel Xeon).", "r²SCAN+U relaxation (130 atoms, 18 k-points, spin-polarised, 5 steps): 77 min on 32 vCPUs (AMD EPYC).", "r²SCAN+U single point with band energies, 6 runs (26 atoms, 200 k-points, spin-polarised): from 72 s (bands at 20 k-points) to 5.1 min (bands at 148 k-points) on 16 vCPUs (Intel Xeon), summing to 17 min.", "r²SCAN+U single point with band energies, 2 runs (130 atoms, 36 k-points, spin-polarised): 38 min (bands at 22 k-points) and 99 min (bands at 70 k-points) on 32 vCPUs (AMD EPYC).", "The learned potential PET-OMat, first guess at the structure, which DFT may not use (13 atoms): 9 s on 4 vCPUs (AMD EPYC).", "The learned potential PET-OMat, relaxations of the shaken end members, with the choice of their supercell (130 atoms): 85 s on 4 vCPUs (AMD EPYC).", "icet and the learned potential PET-OMat, search for a special quasirandom structure, and its relaxation to start DFT from (130 atoms): 49 s on 4 vCPUs (AMD EPYC).", "The DFT code, check of an input that wasn't run, unfinished: 36 s on 32 vCPUs (Intel Xeon).", "Together these used 141 vCPU-hours.", "Its runs, timed or not, include those on its pure end members."]}}